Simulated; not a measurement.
{"formula": "K2ZnSb(SH)S3", "space_group": "P-1", "property": "point defect", "of": {"defect": "Cl on S's site", "site": ["S", "2i", 0.0062, 0.8049, 0.2948]}, "method": {"name": "r²SCAN supercell at one k-point, searched from several starting structures in PBEsol, corrected for its size, and set against HSE06's band edges", "program": "VASP 6.6.1, with our DFT code for the band edges and the permittivity, and pydefect 0.10.1 for the correction"}, "notes": ["The remaining notes are on the crystal's structure and ground state.", "The gap in r²SCAN is typically 20 to 30% too narrow, by our tests."], "caution": "Some of these results are doubtful; see the notes after them.", "values": {"host_band_gap_eV": 3.69, "stable_charges": [1, 0, -1], "transition_levels": [{"charges": "+1/0", "above_valence_band_eV": 1.93, "below_conduction_band_eV": 1.76}, {"charges": "0/-1", "above_valence_band_eV": 2.33, "below_conduction_band_eV": 1.36}], "formation_energy_with_fermi_level_at_valence_band_top_eV": {"+1": -0.17, "0": 1.76, "-1": 4.09}, "formation_energy_with_fermi_level_in_mid_gap_eV": 1.68, "growth_for_these_energies": {"chemical_potentials_from_elements_at_0_K_eV": {"Cl": -1.93, "S": 0.0}, "in_equilibrium_with": ["solid ZnS from the Materials Project", "solid KSbS₂ from the Materials Project", "solid KCl from the Materials Project", "solid K₃SbS₄ from the Materials Project"]}, "unpaired_electrons": {"+1": 0, "0": 1, "-1": 0}, "capture_of_a_carrier": {"charge_before": 0, "captures": "hole", "zero_phonon_line_eV": 1.93, "relaxation_energy_eV": 0.96, "mean_phonon_energy_meV": 18, "huang_rhys_factor": 52.8, "classical_barrier_to_nonradiative_capture_eV": 0.24, "emission_peak_if_radiative_eV": 0.97, "emission_width_at_300_K_eV": 0.54}}, "structure": {"cell": {"a": 7.101, "b": 7.383, "c": 8.703, "alpha": 78.2, "beta": 89.04, "gamma": 86.51}, "sites": [["K", "2i", 0.205, 0.154, 0.0563], ["K", "2i", 0.268, 0.8866, 0.5828], ["Zn", "2i", 0.2617, 0.6241, 0.2147], ["Sb", "2i", 0.2523, 0.395, 0.6188], ["H", "2i", 0.4009, 0.6319, 0.9069], ["S", "2i", 0.0062, 0.8049, 0.2948], ["S", "2i", 0.2192, 0.6129, 0.9501], ["S", "2i", 0.3041, 0.3216, 0.3589], ["S", "2i", 0.4956, 0.1804, 0.7573]], "relaxed_in": "r²SCAN", "starting_structure": "a calculated one from the Open Quantum Materials Database"}, "ground_state": {"method": "r²SCAN", "program": "our DFT code", "energy_above_hull_meV_per_atom": 0, "magnetic_order": "none"}, "notes_on_the_results": {"notes": ["Charges from +3 to −1 were calculated, in a supercell of 54 atoms whose images lie 10.6 Å apart. There, at one mean-value k-point, away from Γ, VASP relaxed 19 defect structures with PBEsol, and then, with r²SCAN, the best at each charge that the defect held. A relaxation stops, often at its first step in the second functional, once it is predicted to gain under 4 meV more in the first or 8 meV in the second, and that gain is counted. One that runs out of steps may have up to 50 meV left. The size correction (after Kumagai and Oba) uses a static permittivity of 6.4 to 9.7 by axis. Of three sites it is on the one that is lowest at a charge of +1, by 0.09 and 0.11 eV in PBEsol. Its other charges were started only there, and on another site its levels may differ. Of the four sites that S has, only three were calculated.", "Aligned by the mean electrostatic potential, HSE06's valence-band top lies 0.36 eV below r²SCAN's, and its conduction-band bottom 0.20 eV above r²SCAN's, whose gap is 3.13 eV with the supercell's settings. These values leave out spin–orbit coupling, which narrows the ground state's gap by 0.03 eV. Unless it is said below, a deep level stays put while those edges move, so its depth changes by that edge's shift.", "At a charge of +1, it has 1 Zn at 2.49 Å and 1 Sb at 2.99 Å, where S had 1 Zn at 2.37 Å and 1 Sb at 2.44 Å. At a charge of 0, with one unpaired electron and 54% of the atoms' spin on one Sb, it has 1 Zn at 2.41 Å, where S had 1 Zn at 2.37 Å and 1 Sb at 2.44 Å (of which 1 Sb is now 3.42 Å away), and one Sb atom has moved 0.8 Å away from the defect's site. At a charge of −1, it has 1 Zn at 2.39 Å, where S had 1 Zn at 2.37 Å and 1 Sb at 2.44 Å (of which 1 Sb is now 3.70 Å away), and lies 0.3 Å off the site, and one Sb atom has moved 1.1 Å away from the defect's site.", "By these energies the crystal can't form from H₂ at 1000 K and 1 bar (−0.71 eV for H), so the growth that needs the least of that gas is taken, whether or not it is the best.", "At a charge of 0 the defect can capture a hole from the valence-band top, which frees 1.93 eV. The atoms then move, by 9.6 amu^½ Å in mass-weighted distance, and give 0.96 eV to phonons, so the emission peaks at 0.97 eV. Of that relaxation, 0.17 eV is the correction for the cell's size, mostly for the ions' polarisation beyond it. The motion and its forces are only those within the cell. By the forces that set off that motion, the phonons' mean energy is 18 meV, and so the Huang–Rhys factor is 53. That makes the band 0.31 eV wide at half its height in the cold, and 0.54 eV at 300 K. The two states' parabolas cross 0.24 eV up, which is the classical barrier to capture without light. Any error in HSE06's gap passes into these energies. Stiff modes rule the phonons' mean energy, so the Huang–Rhys factor is a lower bound. The hole is taken from its band's edge, though by this method it first traps itself in this crystal, by perhaps 0.25 eV, which would lower the zero-phonon line by as much. In our tests in GaN, this method's emission peaks were 0.15 to 0.9 eV too low.", "With the Fermi level less than 0.17 eV above the valence-band top its energy is below zero, so it would form until it had pushed the Fermi level back.", "Only the nearest neighbours are listed, so longer bonds may be left out. HSE06 often makes so wide a gap too narrow, by a few tenths of an eV or, in the widest, by over 2 eV, so levels may lie further from one edge or both than is given, and one just inside the true gap may be missed. The edges' error also passes into the formation energies of charged states, and of those with a shallow or localised carrier."], "on_the_method": {"known_error": "Twenty donors' levels were 0.15 eV from measured ones on average, but the seven deeper than 0.1 eV were 0.4 off and the worst 1.4; formation energies were 0.5 eV off for Schottky and Frenkel pairs, nearly all in halides, and a like calculation of neutral oxygen vacancies was 0.8 eV off."}}, "run_times": {"this_property": ["Our DFT code, r²SCAN single point (18 atoms, 24 k-points): 14 s on 4 vCPUs (AMD EPYC).", "Our DFT code, HSE06 single point with band energies (18 atoms, 18 k-points, bands at 5 k-points): 3.5 min on 16 vCPUs (AMD EPYC).", "Our DFT code, r²SCAN single point with band energies (18 atoms, 48 k-points, bands at 4 k-points): 6 s on 16 vCPUs (AMD EPYC).", "Our DFT code, r²SCAN DFPT Γ-point phonons, permittivity and Born charges with their ground state (18 atoms, 24 k-points, further k-points of its own for the field's response): 75 s on 16 vCPUs (AMD EPYC).", "pydefect, finite-size charge corrections, 20 runs: 2 to 3 s each on 4 vCPUs (AMD EPYC), summing to 50 s.", "Its runs, timed or not, include those on the perfect crystal, and any on an element, but not those behind its hull of competing phases."]}}